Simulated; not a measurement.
{"formula": "Y5Ir3", "space_group": "P6_3/mcm", "property": "vacancy", "of": {"defect": "Ir vacancy", "charge": 0}, "method": {"name": "r²SCAN supercell, relaxed in a fixed cell", "program": "dft", "known_error": "In 25 pure metals the vacancy's energy was 0.3 eV from the measured one on average and up to 1.1 eV off; no alloy or metallic compound was checked, and of magnetic compounds only two oxides, whose O vacancies were 0.3 and 0.9 eV too high."}, "notes": ["It is in a supercell of 48 atoms that repeats every 10.4 Å.", "In the compound the chemical potential of Ir is at most its element's, and wherever it is lower, the vacancy costs less by as much.", "The values leave out spin–orbit coupling.", "The remaining notes are on the crystal's structure and ground state.", "A real form can lie above another if it is made at high pressure or temperature. DFT can also misrank two forms, as r²SCAN puts rutile above anatase, and hcp Co above bcc."], "structure": {"cell": {"a": 8.307, "c": 6.257}, "sites": [["Y", "4d", "1/3", "2/3", 0], ["Y", "6g", 0.2625, 0, 0.25], ["Ir", "6g", 0.6117, 0, 0.25]], "relaxed_in": "r²SCAN", "starting_structure": "a calculated one from the Materials Project"}, "values": {"formation_energy_with_its_atom_put_in_its_element_eV": 2.13, "the_same_with_no_atom_moved_eV": 2.63, "element_as": "fcc Ir (space group Fm-3m)", "change_of_net_moment_muB": 0.2}, "ground_state": {"method": "r²SCAN", "program": "dft", "energy_above_hull_meV_per_atom": 49, "magnetic_order": "none"}, "notes_on_the_results": {"notes": ["Relaxing moves the nearest atoms: 9 Y by between 0.04 Å inwards and 0.29 Å outwards.", "The vacancy is set against the supercell relaxed without it, which lies 0.11 eV under the undistorted crystal. A learned potential (PET-OMat) gave DFT its first guess, and found no other low minimum by pushing the atoms around this vacancy. From the undistorted crystal, DFT reached the same energy.", "The remaining notes are on the crystal's structure and ground state.", "The crystal lies 49 meV per atom above another structure of this formula, one from the Materials Project in space group P4/ncc."]}, "run_times": {"this_property": ["The learned potential PET-OMat, relaxations of a supercell with a vacancy (47 atoms, 1 defect position): 38 s on 16 vCPUs (AMD EPYC).", "r²SCAN relaxation in a fixed cell, 5 runs (3×3×3 k-mesh): from 88 s (48 atoms, 6 steps) to 7.0 min (47 atoms, spin-polarised, 4 steps) on 16 vCPUs (AMD EPYC), summing to 18 min.", "r²SCAN single point, 8 runs: from 16 s (16 atoms, 384 k-points) to 21 min (47 atoms, 128 k-points, spin-polarised) on 16 vCPUs (AMD EPYC), summing to 43 min.", "r²SCAN single point (16 atoms, 81 k-points): 18 s on 4 vCPUs (AMD EPYC).", "Together these used 16 vCPU-hours.", "Its runs, timed or not, include those on the perfect crystal, but not any shared ones behind its element's energy."]}}